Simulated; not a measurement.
{"formula": "Cs3Hg2CdF9", "space_group": "P-3m1", "property": "orbital make-up of the electronic states", "method": {"name": "r²SCAN, with Löwdin's projections of the states", "program": "our DFT code", "known_error": "In our tests on 61 crystals, our DFT code and VASP agreed within 0.05 eV on a centre and 1 point on a share nine times in ten, but another choice of orbitals often changes a share by 10 to 60% of itself, and typically moves a centre by 0.1 eV, or by 0.3 for an early metal's d and 0.7 for a metal's p."}, "notes": ["Our DFT code projects the states on free atoms' orbitals, made orthogonal by Löwdin's method, and our own script averages over energy, so counts and shares are approximate.", "A shell's centre is the mean energy of the middle 80% of its filled states, over all its element's atoms, and its marks are the means around their 10% and 90% points. Its count includes its share of the bonds, so a formally empty shell has one too.", "What a shell has below the lowest energy that is counted, as in the 2s bands of N, O and F, is left out, so its count can be short.", "In our tests against measurement (in arXiv:1505.05245 and arXiv:2007.11150), r²SCAN put the d states of Zn and Cd 1.6 to 3.2 eV too high.", "Energies are from the valence-band top, and states are counted down to −12 eV, or −17 for Cs 5p, Hg 5d and Cd 4d. A shell may have gaps between its marks, so its centre is a mean and needn't be a level. Weight in a distant band can pull a mark far out, and the centre too.", "The shares of the highest filled and the lowest empty state are means over any states that are degenerate with them. Those within 0.3 eV can differ, since a flatter band nearby can outweigh that state.", "The empty d shell of Cs isn't projected on, so the other atoms' shares take in part of that weight.", "These states are calculated without spin–orbit coupling, which would split Cs 5p and Hg 5d.", "The remaining notes are on the crystal's structure and ground state.", "The gap of a halide in r²SCAN is typically 25 to 35% too narrow, by our tests."], "caution": "Some of these results are doubtful; see the notes after them.", "values": {"filled_shells": {"Cs 5p": {"electrons_per_atom": 6.0, "centre_eV": -5.89, "lower_mark_eV": -6.3, "upper_mark_eV": -4.7}, "Hg 5d": {"electrons_per_atom": 9.9, "centre_eV": -4.21, "lower_mark_eV": -5.7, "upper_mark_eV": -1.4}, "Cd 4d": {"electrons_per_atom": 9.9, "centre_eV": -5.82, "lower_mark_eV": -6.5, "upper_mark_eV": -3.4}, "F 2p": {"electrons_per_atom": 5.8, "centre_eV": -2.43, "lower_mark_eV": -5.1, "upper_mark_eV": -1.5}}, "shares_within_0.3_eV_of_the_valence_band_top_percent": {"F 2p": 65, "Hg 5d": 30, "Cd 4d": 4, "the rest": 1}, "shares_within_0.3_eV_of_the_conduction_band_bottom_percent": {"F 2p": 6, "the rest": 94}, "shares_of_the_highest_filled_state_percent": {"F 2p": 66, "Hg 5d": 29, "Cd 4d": 5, "the rest": 1}, "shares_of_the_lowest_empty_state_percent": {"F 2p": 3, "the rest": 97}}, "structure": {"cell": {"a": 6.432, "c": 7.88}, "sites": [["Cs", "1a", 0, 0, 0], ["Cs", "2d", "1/3", "2/3", 0.331], ["Hg", "2d", "1/3", "2/3", 0.828], ["Cd", "1b", 0, 0, 0.5], ["F", "3e", 0.5, 0, 0], ["F", "6i", 0.1634, 0.8366, 0.6624]], "relaxed_in": "r²SCAN", "starting_structure": "a calculated one from the Alexandria database"}, "ground_state": {"method": "r²SCAN", "program": "our DFT code", "energy_above_hull_meV_per_atom": 0, "magnetic_order": "none"}, "notes_on_the_results": {"notes": ["The highest energy at which Cs 5p holds most of the states is −5.74 eV, with no empty range between that and the next filled states.", "The rest of the states lies in shells that aren't named, such as most elements' outer s, or in no orbital, as between the atoms. At the conduction-band bottom it is so large that the named shells are a poor description. Most metals' empty p shells aren't projected on, so their neighbours' counts and shares take in part of that weight."]}, "run_times": {"this_property": ["Our DFT code, r²SCAN single point with density of states (15 atoms, 100 k-points, 700-point k-mesh for the density of states): 8 s on 16 vCPUs (AMD EPYC)."]}}